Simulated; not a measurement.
{"formula": "Ga2MoO6", "space_group": "P4_2/mnm", "property": "infrared spectrum", "method": {"name": "r²SCAN, from the harmonic vibrations at Γ and the Born charges", "program": "dft", "known_error": "In our tests of r²SCAN on 200 measured infrared and Raman lines of 41 crystals, half of the frequencies were within 1.6% and nine in ten within 7%, soft ones worst, but no intensity was compared with a measurement."}, "notes": ["By symmetry, the optical modes are 4A1g + 2B1g + 4B2g + 6Eg, seen in Raman spectra alone; 4A2u + 8Eu, seen in infrared spectra alone; and A1u + 2A2g + 5B1u + B2u, seen in neither.", "Only a few kinds of bond are examined in naming a mode's motion, so it may also stretch others.", "The lines are at their harmonic, transverse frequencies. Stability away from Γ wasn't calculated. Intensities are areas, averaged over directions and for a mole of the formula as it's written. A relative one has the largest as 100, and is null where symmetry forbids the line. Brackets give the direction of the field that is absorbed. Only the main shares of the kinetic energy are given."], "values": {"infrared_active_lines": 12, "strongest_line_cm-1": 268, "its_intensity_km_per_mol": 4477, "total_intensity_km_per_mol": 14302, "highest_polar_longitudinal_frequency_cm-1": 786, "lines": [{"frequency_cm-1": 25, "symmetry": "Eu (⊥ c)", "relative_intensity": 0, "raman_active": false, "kinetic_energy": "Ga 50%, Mo 47%"}, {"frequency_cm-1": 144, "symmetry": "Eg", "relative_intensity": null, "raman_active": true, "kinetic_energy": "Ga 95%"}, {"frequency_cm-1": 144, "symmetry": "B1g", "relative_intensity": null, "raman_active": true, "kinetic_energy": "O 100%"}, {"frequency_cm-1": 164, "symmetry": "B1u", "relative_intensity": null, "raman_active": false, "kinetic_energy": "Ga 73%, Mo 21%"}, {"frequency_cm-1": 178, "symmetry": "Eg", "relative_intensity": null, "raman_active": true, "kinetic_energy": "Ga 84%, O 16%"}, {"frequency_cm-1": 214, "symmetry": "Eu (⊥ c)", "relative_intensity": 67, "raman_active": false, "kinetic_energy": "O 73%, Ga 27%"}, {"frequency_cm-1": 232, "symmetry": "A2g", "relative_intensity": null, "raman_active": false, "kinetic_energy": "O 100%"}, {"frequency_cm-1": 254, "symmetry": "A1u", "relative_intensity": null, "raman_active": false, "kinetic_energy": "O 100%"}, {"frequency_cm-1": 259, "symmetry": "B1u", "relative_intensity": null, "raman_active": false, "kinetic_energy": "Mo 60%, O 22%, Ga 17%"}, {"frequency_cm-1": 263, "symmetry": "Eu (⊥ c)", "relative_intensity": 11, "raman_active": false, "kinetic_energy": "Ga 42%, O 40%, Mo 18%"}, {"frequency_cm-1": 268, "symmetry": "A2u (∥ c)", "relative_intensity": 100, "raman_active": false, "kinetic_energy": "O 72%, Ga 23%", "motion": "stretches Ga–O"}, {"frequency_cm-1": 284, "symmetry": "Eu (⊥ c)", "relative_intensity": 39, "raman_active": false, "kinetic_energy": "Mo 63%, O 29%"}, {"frequency_cm-1": 290, "symmetry": "A1g", "relative_intensity": null, "raman_active": true, "kinetic_energy": "Ga 99%"}, {"frequency_cm-1": 301, "symmetry": "B2g", "relative_intensity": null, "raman_active": true, "kinetic_energy": "Ga 88%"}, {"frequency_cm-1": 314, "symmetry": "Eg", "relative_intensity": null, "raman_active": true, "kinetic_energy": "O 90%"}, {"frequency_cm-1": 320, "symmetry": "A2u (∥ c)", "relative_intensity": 4, "raman_active": false, "kinetic_energy": "Mo 63%, Ga 32%"}, {"frequency_cm-1": 320, "symmetry": "Eu (⊥ c)", "relative_intensity": 0, "raman_active": false, "kinetic_energy": "O 54%, Mo 28%, Ga 19%"}, {"frequency_cm-1": 370, "symmetry": "B2u", "relative_intensity": null, "raman_active": false, "kinetic_energy": "O 100%"}, {"frequency_cm-1": 389, "symmetry": "Eg", "relative_intensity": null, "raman_active": true, "kinetic_energy": "O 93%", "motion": "stretches Ga–O"}, {"frequency_cm-1": 405, "symmetry": "Eu (⊥ c)", "relative_intensity": 0, "raman_active": false, "kinetic_energy": "O 87%", "motion": "stretches Ga–O"}, {"frequency_cm-1": 412, "symmetry": "B1u", "relative_intensity": null, "raman_active": false, "kinetic_energy": "O 97%", "motion": "stretches Ga–O"}, {"frequency_cm-1": 418, "symmetry": "B1g", "relative_intensity": null, "raman_active": true, "kinetic_energy": "O 100%"}, {"frequency_cm-1": 450, "symmetry": "A2g", "relative_intensity": null, "raman_active": false, "kinetic_energy": "O 100%"}, {"frequency_cm-1": 504, "symmetry": "Eg", "relative_intensity": null, "raman_active": true, "kinetic_energy": "O 96%", "motion": "stretches Ga–O"}, {"frequency_cm-1": 512, "symmetry": "B1u", "relative_intensity": null, "raman_active": false, "kinetic_energy": "O 93%", "motion": "stretches Ga–O"}, {"frequency_cm-1": 515, "symmetry": "A1g", "relative_intensity": null, "raman_active": true, "kinetic_energy": "O 99%", "motion": "stretches Ga–O"}, {"frequency_cm-1": 522, "symmetry": "A2u (∥ c)", "relative_intensity": 0, "raman_active": false, "kinetic_energy": "O 97%", "motion": "stretches Ga–O"}, {"frequency_cm-1": 526, "symmetry": "Eu (⊥ c)", "relative_intensity": 43, "raman_active": false, "kinetic_energy": "O 99%", "motion": "stretches Mo–O and Ga–O"}, {"frequency_cm-1": 558, "symmetry": "Eu (⊥ c)", "relative_intensity": 41, "raman_active": false, "kinetic_energy": "O 87%", "motion": "stretches Mo–O"}, {"frequency_cm-1": 593, "symmetry": "B2g", "relative_intensity": null, "raman_active": true, "kinetic_energy": "O 93%", "motion": "stretches Ga–O"}, {"frequency_cm-1": 609, "symmetry": "Eg", "relative_intensity": null, "raman_active": true, "kinetic_energy": "O 99%", "motion": "stretches Mo–O and Ga–O"}, {"frequency_cm-1": 646, "symmetry": "A2u (∥ c)", "relative_intensity": 14, "raman_active": false, "kinetic_energy": "O 97%", "motion": "stretches Ga–O"}, {"frequency_cm-1": 648, "symmetry": "A1g", "relative_intensity": null, "raman_active": true, "kinetic_energy": "O 100%", "motion": "stretches Mo–O and Ga–O"}, {"frequency_cm-1": 661, "symmetry": "B2g", "relative_intensity": null, "raman_active": true, "kinetic_energy": "O 96%", "motion": "stretches Mo–O and Ga–O"}, {"frequency_cm-1": 771, "symmetry": "B1u", "relative_intensity": null, "raman_active": false, "kinetic_energy": "O 82%, Mo 16%", "motion": "stretches Mo–O"}, {"frequency_cm-1": 832, "symmetry": "A1g", "relative_intensity": null, "raman_active": true, "kinetic_energy": "O 100%", "motion": "stretches Mo–O and Ga–O"}, {"frequency_cm-1": 842, "symmetry": "B2g", "relative_intensity": null, "raman_active": true, "kinetic_energy": "O 99%", "motion": "stretches Mo–O and Ga–O"}]}, "structure": {"cell": {"a": 4.58, "c": 8.853}, "sites": [["Ga", "4e", 0, 0, 0.3364], ["Mo", "2a", 0, 0, 0], ["O", "4f", 0.2986, 0.2986, 0], ["O", "8j", 0.3041, 0.3041, 0.3393]], "relaxed_in": "r²SCAN", "starting_structure": "a calculated one from the Alexandria database"}, "ground_state": {"method": "r²SCAN", "program": "dft", "energy_above_hull_meV_per_atom": 72, "magnetic_order": "none"}, "notes_on_the_results": {"notes": ["The Born charges, as means over directions and each element's atoms, are 3.93 for Ga, 8.41 for Mo and −2.71 for O. A line's dipole needn't follow from the mean Born charges, since their principal values run from −5.12 to −1.29 for O.", "The remaining notes are on the crystal's structure and ground state.", "At its size, the gap in r²SCAN is typically 20 to 40% too narrow, by our tests, and can be under half the real one."]}, "run_times": {"this_property": ["r²SCAN DFPT Γ-point phonons, permittivity and Born charges with their ground state (18 atoms, 128 k-points, further k-points of its own for the field's response): 6 s on one H100 GPU.", "r²SCAN DFPT Γ-point phonons with their ground state (18 atoms, 486 k-points): 2.9 min on 16 vCPUs (Intel Xeon).", "Together these used 47 vCPU-minutes and 6 s of an H100."]}}